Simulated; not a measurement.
{"formula": "CsKEu2Bi2", "space_group": "P4mm", "property": "orbital make-up of the electronic states", "method": {"name": "r²SCAN+rVV10, with Löwdin's projections of the states", "program": "our DFT code", "known_error": "In our tests on 61 crystals, our DFT code and VASP agreed within 0.05 eV on a centre and 1 point on a share nine times in ten, but another choice of orbitals often changes a share by 10 to 60% of itself, and typically moves a centre by 0.1 eV, or by 0.3 for an early metal's d and 0.7 for a metal's p."}, "notes": ["Our DFT code projects the states on free atoms' orbitals, made orthogonal by Löwdin's method, and our own script averages over energy, so counts and shares are approximate.", "A shell's centre is the mean energy of the middle 80% of its filled states, over all its element's atoms, and its marks are the means around their 10% and 90% points. Its count includes its share of the bonds, so a formally empty shell has one too.", "Energies are from the valence-band top, and states are counted down to −12 eV, or −17 for Cs 5p, K 3p, Eu 5d, Bi 6s and Bi 6p. A shell may have gaps between its marks, so its centre is a mean and needn't be a level. Weight in a distant band can pull a mark far out, and the centre too.", "The shares of the highest filled and the lowest empty state are means over any states that are degenerate with them. Those within 0.3 eV can differ, since a flatter band nearby can outweigh that state.", "The rest of the states lies in shells that aren't named, such as most elements' outer s, or in no orbital, as between the atoms. Most metals' empty p shells aren't projected on, so their neighbours' counts and shares take in part of that weight.", "The empty d shell of Cs isn't projected on, so the other atoms' shares take in part of that weight.", "The d shell of Eu is wide enough to take in part of the neighbours' states, so its weight in the filled states can be too high.", "These states are calculated without spin–orbit coupling, which would split Bi 6p, Cs 5p and Eu 4f, and could mix or swap the make-up of the band edges.", "The remaining notes are on the crystal's structure and ground state.", "r²SCAN can make the volume of a compound of divalent Eu 5% too small.", "r²SCAN puts europium's filled 4f states too high, so the real gap may be much wider than r²SCAN's.", "With spin–orbit coupling a gap in r²SCAN+rVV10 is usually too narrow, so it needn't be nearer the real one than the gap without.", "r²SCAN+rVV10 can choose the wrong magnetic order, or give one to a crystal that really has none."], "caution": "The crystal's structure or ground state is in some doubt; see the notes after the results.", "structure": {"cell": {"a": 5.566, "c": 8.747}, "sites": [["Cs", "1a", 0, 0, 0], ["K", "1b", 0.5, 0.5, 0.2648], ["Eu", "2c", 0.5, 0, 0.6337], ["Bi", "1a", 0, 0, 0.4293], ["Bi", "1b", 0.5, 0.5, 0.8422]], "relaxed_in": "r²SCAN+rVV10", "starting_structure": "a calculated one from the Open Quantum Materials Database"}, "values": {"filled_shells": {"Cs 5p": {"electrons_per_atom": 5.9, "centre_eV": -10.05, "lower_mark_eV": -10.5, "upper_mark_eV": -9.8}, "K 3p": {"electrons_per_atom": 6.0, "centre_eV": -15.83, "lower_mark_eV": -15.9, "upper_mark_eV": -15.8}, "Eu 5d": {"electrons_per_atom": 1.3, "centre_eV": null, "lower_mark_eV": null, "upper_mark_eV": -1.1}, "Eu 4f": {"electrons_per_atom": 6.9, "centre_eV": -0.09, "lower_mark_eV": -0.1, "upper_mark_eV": 0.0}, "Bi 6s": {"electrons_per_atom": 1.6, "centre_eV": -10.21, "lower_mark_eV": -10.5, "upper_mark_eV": -9.8}, "Bi 6p": {"electrons_per_atom": 4.1, "centre_eV": -1.6, "lower_mark_eV": -2.5, "upper_mark_eV": -1.2}}, "shares_within_0.3_eV_of_the_valence_band_top_percent": {"Eu 4f": 98, "Bi 6p": 1, "Eu 5d": 1, "the rest": 1}, "shares_within_0.3_eV_of_the_conduction_band_bottom_percent": {"Eu 5d": 61, "Eu 4f": 5, "Bi 6s": 3, "Bi 6p": 3, "the rest": 28}, "shares_of_the_highest_filled_state_percent": {"Eu 4f": 96, "Bi 6p": 3, "Eu 5d": 1}, "shares_of_the_lowest_empty_state_percent": {"Eu 5d": 57, "Bi 6s": 2, "Eu 4f": 2, "the rest": 39}, "other_spins_edge_below_the_valence_band_top_eV": 0.91, "other_spins_edge_above_the_conduction_band_bottom_eV": 0.1, "top_and_bottom_have_opposite_spins": false}, "ground_state": {"method": "r²SCAN+rVV10", "program": "our DFT code", "energy_above_hull_meV_per_atom": 43, "magnetic_order": "ferromagnetic", "kind_of_order_is_decided_in_this_method": false}, "notes_on_the_results": {"notes": ["Part of Eu 5d lies far down, among the s bands, which pull its lower mark down to −9.8 eV, and can pull its centre too, which comes out at −2.46 eV, so neither is given as a value.", "The highest energy at which Cs 5p holds most of the states is −9.71 eV, and the next band begins 6.90 eV above that. The highest energy at which K 3p holds most of the states is −15.81 eV, and the next band begins 5.10 eV above that.", "The remaining notes are on the crystal's structure and ground state.", "The magnetic order is undecided, since the lowest states are too close to rank with confidence.", "The gap depends on the order: in r²SCAN+rVV10 and on the same k-points, another state, with opposed spins and no net moment, has a gap that is 0.08 eV wider."]}, "run_times": {"this_property": ["Our DFT code, r²SCAN+rVV10 single point with density of states (6 atoms, 144 k-points, 700-point k-mesh for the density of states, spin-polarised): 63 s on 16 vCPUs (Intel Xeon)."]}}